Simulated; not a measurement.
{"formula": "SrPd4Bi", "space_group": "F-43m", "property": "orbital make-up of the electronic states", "method": {"name": "r²SCAN, with Löwdin's projections of the states", "program": "our DFT code", "known_error": "In our tests on 61 crystals, our DFT code and VASP agreed within 0.05 eV on a centre and 1 point on a share nine times in ten, but another choice of orbitals often changes a share by 10 to 60% of itself, and typically moves a centre by 0.1 eV, or by 0.3 for an early metal's d and 0.7 for a metal's p."}, "notes": ["Our DFT code projects the states on free atoms' orbitals, made orthogonal by Löwdin's method, and our own script averages over energy, so counts and shares are approximate.", "A shell's centre is the mean energy of the middle 80% of its filled states, over all its element's atoms, and its marks are the means around their 10% and 90% points. Its count includes its share of the bonds, so a formally empty shell has one too.", "Energies are from the Fermi level, and states are counted down to −12 eV, or −17 for Bi 6s and Bi 6p. A shell may have gaps between its marks, so its centre is a mean and needn't be a level. Weight in a distant band can pull a mark far out, and the centre too.", "Densities of states are of both spins, and are converged to about 5%, except beside narrow peaks and in dips. Those at the Fermi level are averaged over about 0.1 eV, so beside a steep edge they take in its tail.", "The rest of the states lies in shells that aren't named, such as most elements' outer s, or in no orbital, as between the atoms. Most metals' empty p shells aren't projected on, so their neighbours' counts and shares take in part of that weight.", "The empty d shell of Sr is projected on for the shares, and not for the counts.", "The d shell of Sr is wide enough to take in part of the neighbours' states, so its weight at the Fermi level can be too high.", "These states are calculated without spin–orbit coupling, which would split Bi 6p."], "caution": "The crystal's structure or ground state is in some doubt; see the notes after the results.", "values": {"filled_shells": {"Pd 4d": {"electrons_per_atom": 9.4, "centre_eV": -2.67, "lower_mark_eV": -4.3, "upper_mark_eV": -1.1}, "Bi 6s": {"electrons_per_atom": 1.9, "centre_eV": -11.16, "lower_mark_eV": -11.7, "upper_mark_eV": -4.7}, "Bi 6p": {"electrons_per_atom": 3.3, "centre_eV": -3.42, "lower_mark_eV": -5.0, "upper_mark_eV": -0.4}}, "states_at_the_fermi_level_per_eV_per_atom": 0.95, "mean_states_per_eV_per_atom_in_ranges_from_the_fermi_level": {"−1.5 to 0 eV": 0.89, "−0.3 to 0 eV": 0.65, "0 to 0.3 eV": 0.9, "0 to 1.5 eV": 0.44}, "shares_at_the_fermi_level_percent": {"Pd 4d": 62, "Bi 6p": 21, "Sr 4d": 6, "Bi 6s": 1, "the rest": 11}, "states_at_the_fermi_level_per_eV_per_atom_of_its_element": {"Sr 4d": 0.32, "Pd 4d": 0.89, "Bi 6s": 0.036, "Bi 6p": 1.17}}, "structure": {"cell": {"a": 7.758}, "sites": [["Sr", "4a", 0, 0, 0], ["Pd", "16e", 0.6245, 0.6245, 0.6245], ["Bi", "4c", 0.25, 0.25, 0.25]], "relaxed_in": "r²SCAN", "starting_structure": "a calculated one from the Alexandria database"}, "ground_state": {"method": "r²SCAN", "program": "our DFT code", "energy_above_hull_meV_per_atom": 107, "magnetic_order": "none"}, "notes_on_the_results": {"notes": ["Within 1.5 eV of the Fermi level the density of states, per eV and atom and averaged over about 0.1 eV, is highest (2.30) at the lower end of that range. Unaveraged, it is under 0.002, as in a gap or a very light band, from about +0.75 to +1.00 eV.", "The remaining notes are on the crystal's structure and ground state.", "Spin–orbit coupling takes the ground state's density of states at the Fermi level from 0.95 to 0.75 per eV per atom. So large a change may come from a sharp peak, and is then unreliable."]}, "run_times": {"this_property": ["Our DFT code, r²SCAN single point with density of states, 2 runs (6 atoms, 8×8×8 k-mesh, 15×15×15 k-mesh for the density of states): 20 to 53 s each on 4 vCPUs.", "Of these, the runs added for the analysis of the shells (methods run: r²SCAN) used 3.5 vCPU-minutes.", "Of these, the runs added for the analysis of the Fermi level (methods run: r²SCAN) used 80 vCPU-seconds.", "A calculation may also rest on runs that weren't added for it."]}}